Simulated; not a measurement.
{"property": "capture of carriers at a defect's level", "host": "bixbyite Y₂O₃", "formula": "Y2O3", "space_group": "Ia-3", "defect": "Si on a site of Y", "symbol": "Si_Y", "level": "(+2/+1)", "lies_on": "site 2 of Y's 2 kinds (6 O at a mean 2.28 Å in the crystal)", "series": ["Capture at the levels of Si_Y in bixbyite Y₂O₃", "Capture at the (+2/+1) level of Si_Y in bixbyite Y₂O₃, alone and with a neighbouring defect", "Capture at the (+2/+1) level of defects on a site of Y in bixbyite Y₂O₃", "Capture at the (+2/+1) level of Si on a cation's site, in several hosts"], "method": "Every value is calculated by DFT, and not measured, in our plane-wave PAW DFT code. Each is under its method's name: the screened hybrid HSE06; DD-r²SCAN, which is r²SCAN with a share of 1/ε∞ = 0.267 of unscreened exact exchange; the middle-range hybrid HISS; or plain r²SCAN, whose gap is too narrow. The cell has 160 sites, on r²SCAN's lattice, with one mean-value k-point and smooth cutoffs centred on 510 eV (HSE06 and HISS) and 540 eV (DD-r²SCAN and r²SCAN). Each charge's start came from a search of many sites, shapes and spins in r²SCAN and HSE06, on an earlier build. HSE06 relaxed those starts. To find two states that a downhill path joins, one charge's structure is then given the other charge and relaxed. Each method relaxed both states at those spins, and followed each along the line through the minima, with closed shells kept unpolarised. Lower electronic states were searched for at both minima's structures, and not at the other points. The points take a looser SCF tolerance than the default, which moved a test's energy by under 0.2 meV. Where the carrier leaves its orbital on the defect, the difference of the two curves is extended as a straight line. Levels have Kumagai and Oba's correction (Phys. Rev. B 89, 195205), and count from that method's own band edges. The ions beyond the cell are added, as a second vibration that a point charge displaces, to the relaxation energies, Huang–Rhys factors, light, barriers and cross-sections. Cross-sections follow Alkauskas, Yan and Van de Walle (Phys. Rev. B 90, 075202), on each method's anharmonic curves. All take HSE06's electron–phonon coupling with the bands within 26 meV of the edge, uncorrected for the cell's charge, and a point charge's Sommerfeld factor at HSE06's harmonic mean mass. That analysis is by our own code. There is no spin–orbit coupling, dispersion term, vibrational entropy or narrowing of the gap by vibrations.", "lab_check": {"result": "This kind missed most of the marks that were set before it was compared with measurements. Only its levels passed. The figures are HSE06's, mostly for Si, Ge and GaN, and no gate oxide or silicon nitride was checked.", "levels": "Passed in HSE06 and DD-r²SCAN, and missed in the other two. 55 of 57 were found, and missed by 0.13 eV on average (10% of the gap), and by up to 0.67. DD-r²SCAN's missed by 0.13, HISS's by 0.18 and r²SCAN's by 0.28. Differences within a host missed by 0.14 eV, which is 90% of their mean size, though those over 0.2 eV had the right sign in 93% of pairs. The only three in oxides (Ga₂O₃ and ZnO) were all about 0.4 eV too shallow (34 to 71% of their depth). HSE06's gaps of GaN and AlN are 8% too narrow, and the other hybrids' 5 to 16% too wide. Oxides' gaps may be further off.", "relaxation_energies": "Missed. 20 were too large by 0.17 eV on average (53% of the measured mean), as an offset and not a factor, and the other hybrids' were larger still. In GaN about 0.07 eV of that comes from how the measured ones are defined. Changes within a host were good to 28%, and those over 0.1 eV had the right sign in 96% of pairs. Ten phonon energies were 37% too low, largely as they leave out the ions beyond the cell.", "light": "Missed. All 16 energies were too low, by 0.45 eV on average (17%; DD-r²SCAN's missed by 12% and HISS's by 11%) and by up to 1.3 in ZnO, though changes over 0.2 eV within a host all had the right sign. Ten widths in GaN were within 11% on average, but their order was unreliable.", "cross_sections": "Missed badly. 30 of 44 got a value. The 16 that release under three times their relaxation energy were off by a median factor of 10, and by up to 10⁵. The other 14 were off by a median factor of about 6,000, and by up to 10¹⁰ or more, nearly all too low, as were all 7 at attractive centres.", "barriers": "Missed. The cross-sections' own had a value for only 11, which missed by 0.02 eV on average, or as much as their size. Of the 16 classical barriers on the curves, 8 were under 0.1 eV, and the rest were 0.12 to 2.3 eV. So a high barrier or a small cross-section here doesn't show that the real capture is slow."}, "known_error": "A random sample, of 69 levels of 25 defects, was repeated in HSE06 in a cell about twice as large, at one k-point. In gaps over 2 eV the levels moved by 0.3% of the gap on average, the relaxation energies by 1.5% of their mean and the barriers by 5% of theirs. In narrower gaps those were 1.3%, 7% and 27%, the last mostly in a few cases. Cross-sections typically moved under twofold, but at worst by over 10⁵ (in Ge). By the later, fuller set of those repeats, about one in nine distances between the minima, and one in seven Huang–Rhys factors, moved by 10% or more. Searching 26 crossings in all coordinates changed their barriers by about 20% of their mean, and lowered 5 by over 0.1 eV. In a small cell, VASP's HSE06 repeated 172 sums of the two relaxation energies to 0.3% of their mean in the wider gaps, and to 0.5% in the narrower. In one more it ended in another electronic state, and was 55% higher. A barrier that rests on an extended curve is rough. Searching 61 defects again, with three times the random moves, found a lower state at 7 of their 183 stable charges (4%).", "definitions": "Q is the mass-weighted distance along the straight line from the higher charge's minimum (x = 0) to the lower's (x = 1). A charge's relaxation energy is its energy at the other's structure above its own minimum. Its phonon energy is from the cell's curvature along Q about that minimum, and its Huang–Rhys factor counts the phonons in its relaxation. A barrier on the curves is the least classical energy at which the two states meet, with the carrier at its band's edge. Tunnelling or a crossing off the line can make a real activation energy far lower, and a repulsive centre's field adds to it. Marcus's is (released − λ)²/4λ, for the mean relaxation energy λ, where the two are within twofold. A capture is inverted if it releases more than the final charge's relaxation energy. Light's energies are vertical ones, between the level and that band's edge. They're given where they lie in the gap and both charges keep the carrier on the defect, and don't show that it glows. A width is at half height, for a Gaussian. It takes one vibration along the line for all those in the cell, and so is narrower than they would give wherever soft and stiff ones both take part. A cross-section is for direct capture by many phonons alone, into one final structure, and is the coefficient over √(3kT/m), with the density-of-states mass. It leaves out capture through excited or hydrogen-like states, other vibrations, Auger capture and light, so a real one can be far larger. The carrier is taken to be in its band, though many oxides trap holes by themselves. A host's atom between the sites, with an empty site beside it, has sometimes just swung aside by about 1 Å, with its bonds whole. A small v is a vacancy.", "notes_with_values_in_HSE06_unless_they_name_another_method": ["In this host HSE06 traps a hole with no defect, about 0.13 eV from its band's edge. So a defect binds one only by as much as its level is deeper than that.", "Some of these results are doubtful; see the notes after them."], "band_gap_eV": {"HSE06": 5.66, "DD-r²SCAN": 6.82, "HISS": 6.42, "r²SCAN": 4.67}, "level_above_valence_band_eV": {"HSE06": 0.69, "DD-r²SCAN": 1.45, "HISS": 1.23, "r²SCAN": 0.03}, "distance_between_the_minima_u½Å": {"HSE06": 2.75, "DD-r²SCAN": 2.83, "HISS": 2.86, "r²SCAN": 2.4}, "longest_move_of_an_atom_Å": {"HSE06": 0.16, "DD-r²SCAN": 0.16, "HISS": 0.16, "r²SCAN": 0.14}, "part_of_each_relaxation_energy_from_ions_beyond_the_cell_eV": 0.29, "states": [{"charge": 2, "net_spin_μB": 1, "structure_in_HSE06": "One Si lies 0.34 Å from a 6-fold site of Y, with 4 O at 1.68 to 1.69 Å.", "relaxation_is_a_rough_one_from_an_extended_curve_in": "r²SCAN", "relaxation_energy_eV": {"HSE06": 1.05, "DD-r²SCAN": 1.31, "HISS": 1.37, "r²SCAN": 0.74}, "phonon_energy_meV": {"HSE06": 31, "DD-r²SCAN": 33, "HISS": 33, "r²SCAN": 28}, "Huang_Rhys_factor": {"HSE06": 28.0, "DD-r²SCAN": 35.0, "HISS": 37.0, "r²SCAN": 20.0}}, {"charge": 1, "net_spin_μB": 0, "structure_in_HSE06": "One Si lies 0.35 Å from a 6-fold site of Y, with 4 O at 1.68 to 1.69 Å.", "relaxation_energy_eV": {"HSE06": 1.31, "DD-r²SCAN": 1.4, "HISS": 1.43, "r²SCAN": 1.08}, "phonon_energy_meV": {"HSE06": 35, "DD-r²SCAN": 35, "HISS": 36, "r²SCAN": 35}, "Huang_Rhys_factor": {"HSE06": 33.0, "DD-r²SCAN": 35.0, "HISS": 36.0, "r²SCAN": 27.0}}], "electron_capture": {"reaction": "Si_Y(+2) + e⁻ → Si_Y(+1)", "centre": "attractive", "energy_released_eV": {"HSE06": 4.96, "DD-r²SCAN": 5.36, "HISS": 5.19, "r²SCAN": 4.64}, "barrier_on_the_curves_eV": {"HSE06": "over 2.5", "DD-r²SCAN": "over 2.5", "HISS": "over 2.5"}, "Marcus's_barrier_eV": {"HSE06": "over 2.5", "DD-r²SCAN": "over 2.5", "HISS": "over 2.5", "r²SCAN": "over 2.5"}, "emitted_light_eV": {"HSE06": 3.66, "DD-r²SCAN": 3.97, "HISS": 3.75, "r²SCAN": 3.55}, "its_width_at_0_K_eV": {"HSE06": 0.56, "DD-r²SCAN": 0.57, "HISS": 0.57, "r²SCAN": 0.54}, "absorbed_light_that_frees_the_carrier_eV": {"DD-r²SCAN": 6.68}, "doubts_on_the_cross_section": "In HSE06 the capture releases over three times its relaxation energy, where one vibration gives far too little, and other routes usually take over. An attractive centre often captures much faster through its hydrogen-like states.", "direct_multiphonon_cross_section_at_300_K_cm²": {"HSE06": "under 1e-24", "DD-r²SCAN": "under 1e-24", "HISS": "under 1e-24", "r²SCAN": "under 1e-24"}, "in_HSE06": {"coupling_eV_per_u½Å": 0.0081, "coupling_taken_at": "Si_Y(+2)", "Sommerfeld_factor_at_300_K": 18.0}}, "hole_capture": {"reaction": "Si_Y(+1) + h⁺ → Si_Y(+2)", "centre": "repulsive", "energy_released_eV": {"HSE06": 0.69, "DD-r²SCAN": 1.45, "HISS": 1.23, "r²SCAN": 0.03}, "barrier_rests_on_an_extended_curve_in": "HSE06, DD-r²SCAN and r²SCAN", "barrier_on_the_curves_eV": {"HSE06": 0.05, "DD-r²SCAN": 0.0, "HISS": 0.0}, "Marcus's_barrier_eV": {"HSE06": 0.05, "DD-r²SCAN": 0.0, "HISS": 0.01, "r²SCAN": 0.21}, "emitted_light_eV": {"DD-r²SCAN": 0.14}, "absorbed_light_that_frees_the_carrier_eV": {"HSE06": 2.0, "DD-r²SCAN": 2.85, "HISS": 2.67, "r²SCAN": 1.12}, "direct_multiphonon_cross_section_at_300_K_cm²": {"HSE06": 7.4e-20, "DD-r²SCAN": 4.5e-19, "HISS": 3.9e-19, "r²SCAN": 2.8e-22}, "its_range_among_the_hybrids_in_decades": 0.8, "in_HSE06": {"coupling_eV_per_u½Å": 0.0074, "coupling_taken_at": "Si_Y(+2)", "Sommerfeld_factor_at_300_K": 0.00023, "coefficient_at_300_K_cm³_per_s": 5.1e-13, "cross_section_cm²": {"150 K": 3.9e-21, "450 K": 3e-19}, "its_activation_energy_near_300_K_eV": 0.1}}, "agreement_between_methods": {"the_level_lies": {"in the gap's lower half": "HSE06, DD-r²SCAN, HISS and r²SCAN"}, "the_lower_barrier_on_the_curves_is": {"the hole's": "HSE06, DD-r²SCAN, HISS and r²SCAN"}, "the_electron's_capture_is": {"inverted": "HSE06, DD-r²SCAN, HISS and r²SCAN"}, "the_hole's_capture_is": {"not inverted": "HSE06, HISS and r²SCAN", "inverted": "DD-r²SCAN"}, "range_of_λ_among_the_hybrids_as_percent_of_its_mean": 17}, "atoms_in_HSE06": {"orbital_that_takes_the_carrier": "By Löwdin's projections at x = 0.5 and one k-point, which can make like atoms differ, it has 66% on O5 (mostly p), 10% on O7 (mostly p) and 6% on O1 (mostly p), and 2% on the half of the atoms that is furthest from the defect.", "bonds_and_near_distances_that_change_most_Å_from_+2_to_+1": ["Y2–O5 2.337 → 2.158", "Y1–O5 2.315 → 2.158", "Y3–O10 2.276 → 2.399", "Y2–O9 2.221 → 2.338", "Y2–O3 2.535 → 2.637", "Y4–O1 2.737 → 2.637"], "columns": "atom | place at x = 0, in Å from the defect's middle | move to x = 1, in Å | moments at x = 0 and 1, in μB | Bader charges likewise", "nearest_atoms": ["Si1 | 0.00 0.00 0.00 | 0.01 -0.03 0.04 | 0.00 0.00 | 3.27 3.26", "O1 | -0.88 1.03 0.99 | 0.04 -0.06 0.11 | 0.05 0.00 | -1.60 -1.63", "O2 | 1.02 -0.92 0.96 | 0.03 -0.03 0.04 | 0.00 0.00 | -1.63 -1.62", "O3 | -0.90 -0.93 -1.07 | 0.06 -0.10 0.06 | 0.03 0.00 | -1.62 -1.63", "O4 | 1.02 0.92 -0.97 | 0.03 -0.03 0.05 | 0.01 0.00 | -1.61 -1.62", "O5 | -1.84 1.81 -1.47 | 0.03 -0.05 -0.05 | 0.78 0.00 | -0.90 -1.44", "O6 | -1.81 -1.78 1.57 | -0.01 -0.03 0.03 | 0.00 0.00 | -1.44 -1.44", "Y1 | 0.05 2.33 -2.70 | -0.10 -0.02 0.06 | 0.01 0.00 | 2.24 2.23", "Y2 | -2.67 -0.03 -2.65 | 0.02 0.10 0.07 | 0.01 0.00 | 2.25 2.24", "Y3 | -2.68 2.64 0.42 | 0.05 -0.05 -0.14 | 0.00 0.00 | 2.23 2.23", "Y4 | -2.68 -0.14 2.68 | 0.03 0.02 -0.02 | 0.00 0.00 | 2.24 2.24", "O7 | -3.67 3.75 -1.21 | -0.07 0.08 0.00 | 0.08 0.00 | -1.43 -1.47", "O8 | -3.73 -3.88 1.30 | 0.00 0.00 -0.01 | 0.00 0.00 | -1.47 -1.47", "O9 | -3.66 -1.50 -3.98 | 0.00 0.01 0.00 | 0.00 0.00 | -1.48 -1.49", "O10 | -4.13 3.90 1.65 | 0.00 0.00 -0.02 | 0.00 0.00 | -1.48 -1.49"]}, "curves_in_HSE06": {"columns": "x | Q in u½Å | the cell's energy in eV above its own minimum, of Si_Y(+2) | of Si_Y(+1). Brackets mark a point that the curve leaves out, as one charge's electrons are changing their state there or before it, and a dash one that wasn't obtained.", "points": ["-1.71 | -4.70 | 2.602 | 6.769", "-1.26 | -3.45 | 1.400 | 4.793", "-0.82 | -2.26 | 0.600 | 3.199", "-0.40 | -1.10 | 0.141 | 1.934", "0.00 | 0.00 | 0.000 | 1.014", "0.25 | 0.69 | 0.055 | 0.581", "0.50 | 1.37 | 0.219 | 0.263", "0.75 | 2.06 | 0.480 | 0.067", "1.00 | 2.75 | (0.754) | 0.000", "1.36 | 3.75 | (0.986) | 0.149", "1.72 | 4.74 | – | 0.613", "2.08 | 5.72 | – | 1.415", "2.44 | 6.71 | – | 2.619"]}, "host_crystal": {"primitive_cell_Å": ["5.3045 5.3045 5.3045", "5.3045 -5.3045 -5.3045", "-5.3045 5.3045 -5.3045"], "supercell_matrix": [[-1, 1, 0], [0, -1, 1], [1, 2, 1]], "nearest_image_Å": 15, "means_over_directions_in_r²SCAN": {"optical_permittivity": 3.75, "static_permittivity": 12.8, "mean_longitudinal_optical_phonon_meV": 74}, "masses_of_one_band_and_valley_in_HSE06": {"electron": {"density_of_states": 0.52, "harmonic_mean": 0.52}, "hole": {"density_of_states": 2.9, "harmonic_mean": 2.5}}}, "notes_on_the_results": {"notes_with_values_in_HSE06_unless_they_name_another_method": ["In HSE06 the carrier changes its orbital on the defect between the minima. The curves keep to one orbital, so barriers beyond that change are less sure."]}, "run_times": ["HSE06 relaxation and search for lower electronic states in our DFT code, 3 runs (160 atoms): 26 to 35 s each on one H100.", "HSE06 in our DFT code: both charges' relaxations, the points of both curves, and the searches for lower electronic states (160 atoms): 217 s on one H100.", "HSE06 relaxation of the perfect supercell, and band edges in the primitive cell, in our DFT code (160 atoms): 20 s on one H200.", "HSE06 electron–phonon couplings with the band edges in our DFT code (160 atoms): 285 s on one H100.", "DD-r²SCAN in our DFT code: both charges' relaxations, the points of both curves, and the searches for lower electronic states (160 atoms): 305 s on one H100.", "DD-r²SCAN relaxation of the perfect supercell, and band edges in the primitive cell, in our DFT code (160 atoms): 20 s on one H200.", "HISS in our DFT code: both charges' relaxations, the points of both curves, and the searches for lower electronic states (160 atoms): 275 s on one H100.", "HISS relaxation of the perfect supercell, and band edges in the primitive cell, in our DFT code (160 atoms): 37 s on one H200.", "r²SCAN in our DFT code: both charges' relaxations, the points of both curves, and the searches for lower electronic states (160 atoms): 1,251 s on 32 vCPUs (AMD EPYC 9755).", "r²SCAN relaxation of the perfect supercell, and band edges in the primitive cell, in our DFT code (160 atoms): 18 s on 32 vCPUs (AMD EPYC)."]}